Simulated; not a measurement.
{"formula": "BaSnPoO6", "space_group": "P312", "property": "spin–orbit splittings at the band edges", "method": {"name": "r²SCAN with spin–orbit coupling", "program": "dft", "known_error": "In our tests on 11 semiconductors with no atom heavier than tellurium, r²SCAN's split-off energies were typically 5% under the measured ones (in Carrier and Wei, arXiv:cond-mat/0403409), while its gaps are usually too narrow, and its spin splittings have had only one test against measurement (Sakano et al., arXiv:1205.3005)."}, "notes": ["The bands, and so the gap, were made self-consistent with spin–orbit coupling, with no atom moved.", "Coordinates of k are in the reciprocal axes of the conventional cell.", "The remaining notes are on the crystal's structure and ground state.", "Nearly all the compounds of Po from which the hull is built are copies of like elements' compounds, so a missing competing phase is likelier than usual.", "The gap of an oxide of Zn, Cd, In or tetravalent Sn in r²SCAN is often half the real one."], "values": {"r²SCAN_gap_without_the_coupling_eV": 2.1, "r²SCAN_gap_with_the_coupling_eV": 2.12, "valence_top_at": "near k = (0.13, 0.13, 0.08)", "conduction_bottom_at": "Γ", "valence_spin_splitting_meV": 27, "conduction_spin_splitting_meV": 0, "conduction_spin_splitting_coefficient_α_eV_Å": "under 0.05"}, "structure": {"cell": {"a": 5.489, "c": 5.787}, "sites": [["Ba", "1a", 0, 0, 0], ["Sn", "1d", "1/3", "2/3", 0.5], ["Po", "1f", "2/3", "1/3", 0.5], ["O", "6l", 0.3842, 0.0033, 0.7]], "relaxed_in": "r²SCAN", "starting_structure": "a guess, made by putting other elements into another crystal's structure, with its cell estimated from like compounds, by learned potentials and a fit to DFT's volumes"}, "ground_state": {"method": "r²SCAN", "program": "dft", "energy_above_hull_meV_per_atom": 20, "magnetic_order": "none"}, "notes_on_the_results": {"notes": ["Without the coupling, neither edge is a threefold level that lies clear of the other bands, so no split-off energy is given.", "Spins at the valence edge: the band's two branches lie 27 meV apart. The edge is a valley away from the k-points at which time reversal makes them meet, so it has no linear coefficient. Of such points the band comes nearest to the edge at Γ, 65 meV lower, near which its branches part by 2αk, with α of 0.24 eV Å along [0 0 1] and next to nothing across it.", "Spins at the conduction edge: the band's two branches lie within 1 meV of each other. Near Γ they have no splitting that is linear in k, or one with a coefficient under 0.05 eV Å."]}, "run_times": {"this_property": ["r²SCAN+SOC single point with band energies (9 atoms, 81 k-points, with a search for the band edges over many further k-points): 74 s on 16 vCPUs (Intel Xeon)."]}}